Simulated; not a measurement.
{"fragment": "O3", "formula": "O3", "covered_by": "CH2CHCH2*, 3 in the cell, or 2.8 a nm²", "face": "Rh(211)", "about": "Part of a network of reactions for the thermal atomic layer deposition of Rh on itself. The slab was cut from the crystal at rev-vdW-DF2's lattice (a = 3.811 Å), and is 8.4 Å thick, with its lowest 50% of atoms held. It has (111) terraces three atoms wide, between (100) steps. In rev-vdW-DF2's tests of this slab with Cl, CO and an adatom, a finer k-mesh than the energies' moved an energy of adsorption by up to 0.02 eV (1.3%), a wider cell (where the site was the same) by 0.006 eV (0.4%), and more held layers by 0.03 eV (1.7%), where the percentages are of those energies' mean size. The clean slab has no moment in rev-vdW-DF2, but r²SCAN+rVV10 has a magnetic state that is 2 meV an atom lower, which isn't used.", "method": "Plane-wave PAW DFT in our DFT code. rev-vdW-DF2 made the structures and vibrations, from starts that learned potentials proposed, and r²SCAN+rVV10, optB88-vdW and RPBE are single points on those structures. optB88-vdW is close kin to rev-vdW-DF2, so their agreement shows little. RPBE has no dispersion, so it binds large fragments too weakly, to the slab and to each other. A star marks what is adsorbed. Energies are electronic, with no zero-point energy unless they say so. PET-MAD ran with D3 dispersion. The slab is Rh72, with its lowest 36 atoms held, in a cell of 1.07 nm² by 25 Å, with a dipole correction. Its k-mesh is 2×2 shifted for structures and 3×3 for energies, which are extrapolated from a Gaussian smearing of 0.2 eV. Each energy had a search for lower electronic states. rev-vdW-DF2's also tested for a magnet, and the other methods have spin only where it found one. In a bond or a structure the slab's atoms are marked (s) and the layer's (l), and z is from the slab's highest atom under the layer alone. Atoms count as bonded within 1.22 times the sum of their covalent radii plus 0.1 Å, and hollows of different stacking aren't told apart. Wavenumbers are with the slab held still, so by the reduced mass the stretch of a bond to one of its atoms is too low, by up to about half where that atom is much the lighter. The layer is held still too, so the stretch of a heavy atom's bond to one of its light atoms can be several times too low. The layer's copies are spectators, and whatever the equation names is added to them. Every structure has that same count, which stay whole on the slab but are arranged anew, and its energy is taken against the layer alone, as its own search arranged it, which needn't be the lowest way. What is added can squeeze the spectators into the rest of a small cell, which can cost more than on a wide face at this coverage. Only a metal atom that is added, bare or in a complex, may bond to spectators, and not if one of its ligands is their like. Any other bond to one counts as another species, and so as another step. Whether such a layer would form, or last at a process's temperature, isn't tested here.", "the_layer_alone_in_rev-vdW-DF2": {"copies_by_their_bonds": {"C to 1 Rh (×3)": 3}}, "known_errors": ["Against 9 binding energies of H, O and small molecules on Ru, Rh and Ir, derived from measurements, the mean absolute error was 0.33 eV (29% of the mean size) in rev-vdW-DF2, 0.49 (43%) in r²SCAN+rVV10, 0.33 (29%) in optB88-vdW and 0.29 (25%) in RPBE. In rev-vdW-DF2, all of them were too strong. RPBE's error is mostly that of NH₃ and two alkanes, which it binds too weakly or not at all. In rev-vdW-DF2, 7 differences between them of over 0.2 eV (0.61 on average) were 25% off, and 100% had the right sign. So rev-vdW-DF2 missed our pass mark (0.2 eV and 25%, with differences under 50% off and 85% right in sign). Trends between faces are barely tested. No measured case had a halogen, a precursor or a large ligand, or was on Mo or a compound.", "That check is of clean faces. Among spectators only two values were checked, water's binding among O on Ru and CO's barrier to burning among O on Rh (with 0.44 of a layer, against the measured 0.5), and the mean absolute error was 0.18 eV (20% of the mean size) in rev-vdW-DF2, 0.33 (37%) in r²SCAN+rVV10, 0.18 (21%) in optB88-vdW and 0.27 (30%) in RPBE. These are too few for a pass.", "A lower arrangement may exist. A fragment that is no step's reactant has seldom had such a start.", "Of 161 random states and tops on covered faces, a search twice as long from another seed found one lower by over 0.1 eV for 29 (18%), by 1.12 eV at most, and only a higher one for 25. It found one for 1 of the 2 that had none.", "In 14 random cases with no spin in the narrower cells, VASP's r²SCAN+rVV10 gave the saddles' heights over their two ends within 0.008 eV of this program's on average (1.0% of their mean size), and 0.04 eV at worst."], "search": "The learned potential PET-MAD relaxed 56 starts, and then 48 changes to the lowest. The starts brought the free molecule down onto the layer or into a hole in it, or took its poses from the clean face, so a lower form may lie behind a barrier. Some were set aside, as it broke up (41 starts). Another learned potential relaxed the lowest again. DFT relaxed 5 of the proposed structures.", "reaction": "O3(g) → O3*", "its_energy_eV": {"covered": {"rev-vdW-DF2": -2.72, "r²SCAN+rVV10": -3.12, "optB88-vdW": -2.88, "RPBE": -1.63, "range": "1.49 eV, 58% of their mean size (0.40 eV without RPBE)", "signs": "agree"}, "clean": {"rev-vdW-DF2": -3.05, "r²SCAN+rVV10": -3.37, "optB88-vdW": -3.12, "RPBE": -2.37}}, "rise_from_the_clean_face_eV": {"rev-vdW-DF2": 0.32, "r²SCAN+rVV10": 0.25, "optB88-vdW": 0.25, "RPBE": 0.74, "range": "0.49 eV, 126% of their mean size (0.07 eV without RPBE)", "signs": "agree"}, "entrance": "PET-MAD pressed the molecule through the layer onto the slab and lifted it off in several ways, and DFT relaxed only the highest point of the lowest one or two, with the height of its centre held and springs that keep its bonds from stretching far, which can raise it. A point whose layer then moved by over 0.8 Å is passed over, so the easiest way in may be lower. It lay 5.1 Å from the slab, and at -0.49 eV against the free molecule in rev-vdW-DF2. So no clear barrier over the gas was seen, but the potential may hide one further in. The layer moved by up to 0.8 Å in that relaxation, so a point further in may lie higher.", "in_rev-vdW-DF2": {"bonded": "O to 1 Rh (×2)", "bonded_on_the_clean_face": "O to 1 Rh (×2)", "bonds_to_the_slab_Å": {"O1–Rh(s)": [1.99], "O3–Rh(s)": [1.99]}, "own_bonds_Å": {"O1–O2": 1.43, "O2–O3": 1.42}, "bader_charge_e": -0.89, "bader_charges_e": {"O1": -0.42, "O2": -0.06, "O3": -0.41}, "work_function_eV": {"the_layer_alone": 4.25, "with_it": 4.53}, "wavenumbers_cm-1": "83 116 161 245 328 398 476 534 769", "to_the_nearest_spectators_Å": ["O2–H(l) 2.22", "O1–H(l) 2.60", "O3–C(l) 3.02"], "structure_Å": "O1 0.00 0.00 1.16; O2 0.41 -1.36 1.37; O3 1.81 -1.48 1.20; Rh(s) 0.23 0.52 -0.74; Rh(s) 2.36 -1.24 -0.70; H(l) -0.67 -3.02 2.37; H(l) 1.55 1.62 2.49; C(l) 4.62 -0.80 2.09"}, "doubts": ["Some of these results are doubtful; see the notes after them."], "notes_on_the_results": {"doubts": ["In rev-vdW-DF2 2 of 5 starts of O3* didn't stay as they were. The lowest of those became O2* + O*, 1.28 eV below the given state, which may be short-lived.", "On PET-MAD 41 of 56 starts of O3* broke up, so it may split where it reaches the slab, as most of those starts put it in a ready hole in the layer. Its state is only the lowest that stayed whole.", "In rev-vdW-DF2 3 of 5 starts of O3* on the clean face didn't stay as they were. The lowest of those became O2* + O*, 2.14 eV below the given state, which may be short-lived.", "On PET-MAD 97 of 112 starts of O3* on the clean face broke up, so it may split as it lands. Its state is only the lowest that stayed whole."]}, "run_times": ["a search for a fragment's layers with the learned potential PET-MAD (152 atoms): 5,100 s on 16 vCPUs (AMD EPYC).", "anneals by molecular dynamics, and relaxations with a learned potential, and not DFT (96 atoms): 37 s on one shared H100.", "relaxations with a learned potential, and not DFT, 2 runs (96 to 99 atoms): 2 to 5 s each on one shared H100.", "rev-vdW-DF2 relaxation of a slab in our DFT code, 9 runs (96 to 99 atoms): 182 to 871 s each on 16 vCPUs (AMD EPYC, Intel Xeon).", "rev-vdW-DF2 single point on a slab in our DFT code, with a search for lower electronic states, 7 runs (96 to 99 atoms): 27 to 672 s each on 16 vCPUs (AMD EPYC).", "a search for a fragment's poses with the learned potential PET-MAD (75 atoms): 1,243 s on 16 vCPUs (Intel Xeon).", "a search for a fragment's poses among spectators with the learned potential PET-MAD (99 atoms): 902 s on 16 vCPUs (AMD EPYC).", "r²SCAN+rVV10 single point on a slab in our DFT code, with a search for lower electronic states, 4 runs (96 to 99 atoms): 217 to 517 s each on 16 vCPUs (AMD EPYC, Intel Xeon).", "optB88-vdW single point on a slab in our DFT code, with a search for lower electronic states, 4 runs (96 to 99 atoms): 59 to 334 s each on 16 vCPUs (AMD EPYC, Intel Xeon).", "RPBE single point on a slab in our DFT code, with a search for lower electronic states, 4 runs (96 to 99 atoms): 47 to 266 s each on 16 vCPUs (AMD EPYC, Intel Xeon).", "rev-vdW-DF2 force constants of an adsorbate by finite differences in our DFT code (99 atoms): 1,217 s on 16 vCPUs (Intel Xeon).", "rev-vdW-DF2 relaxation with a molecule's height held in our DFT code, with the learned potential PET-MAD choosing the steps, 2 runs (99 atoms): 190 to 303 s each on 16 vCPUs (AMD EPYC)."]}